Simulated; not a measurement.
{"formula": "K2Mo2O7", "space_group": "P-1", "property": "band gap under pressure", "method": {"name": "r²SCAN, from cells of slightly less and more volume with the shape and atoms relaxed, at 0 K", "program": "dft", "known_error": "In our tests of r²SCAN on nine mostly stiff crystals without moments, the gap's dE/d ln V was on average 1.0 eV from the measured one and its dE/dP 7 meV per GPa, though a soft crystal's error per GPa can be many times that."}, "notes": ["The remaining notes are on the crystal's structure and ground state.", "In a wide-gap oxide of Ti, V, Nb, Ta, Mo or W, the gap in r²SCAN is typically 0 to 15% below the measured edge of absorption, by our tests."], "structure": {"cell": {"a": 6.979, "b": 7.244, "c": 7.56, "alpha": 82.08, "beta": 68.34, "gamma": 85.66}, "sites": [["K", "2i", 0.1943, 0.3374, 0.3445], ["K", "2i", 0.2612, 0.8805, 0.0641], ["Mo", "2i", 0.2531, 0.4121, 0.8074], ["Mo", "2i", 0.3269, 0.8497, 0.5535], ["O", "2i", 0.0109, 0.5901, 0.1492], ["O", "2i", 0.1183, 0.9608, 0.7107], ["O", "2i", 0.2136, 0.708, 0.4531], ["O", "2i", 0.3232, 0.2703, 0.9814], ["O", "2i", 0.3511, 0.6494, 0.7665], ["O", "2i", 0.3789, 0.3142, 0.593], ["O", "2i", 0.4431, 0.0312, 0.3579]], "relaxed_in": "r²SCAN", "starting_structure": "a measured one from the Crystallography Open Database"}, "values": {"gap_slope_with_pressure_meV_per_GPa": -40.8, "gap_slope_with_log_volume_eV": 1.25, "least_direct_gap_slope_with_log_volume_eV": 1.27, "hydrostatic_bulk_modulus_GPa": 30.7}, "ground_state": {"method": "r²SCAN", "program": "dft", "energy_above_hull_meV_per_atom": 0, "band_gap_eV": 3.81, "magnetic_order": "none"}, "notes_on_the_results": {"notes": ["With 2% less and more volume (steps of 0.02 in ln V), and the shape and atoms relaxed, the pressure changes by +0.64 and −0.59 GPa, which is a bulk modulus of 30.7 GPa. Each 1% of volume changes a by 0.35%, b by 0.26% and c by 0.31%, and the angles too.", "The r²SCAN gap changes by −27 meV when squeezed and by +24 meV when stretched, so dE/d ln V is 1.25 eV and dE/dP is −40.8 meV per GPa.", "The least direct gap changes by −27 meV when squeezed and by +24 meV when stretched, so its dE/d ln V is 1.27 eV and its dE/dP is −41.5 meV per GPa."]}, "run_times": {"this_property": ["r²SCAN relaxation in a fixed cell, 11 runs (22 atoms, 120 k-points): from 30 s (4 steps) to 86 s (7 steps) on 16 vCPUs (AMD EPYC), summing to 8.8 min.", "r²SCAN single point with band energies, 3 runs (22 atoms, 36 k-points): from 9 s (bands at 40 k-points) to 12 s (bands at 80 k-points) on 16 vCPUs (AMD EPYC), summing to 31 s.", "Together these used 2.5 vCPU-hours."]}}